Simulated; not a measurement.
{"formula": "MgAg4Al", "space_group": "Amm2", "property": "phonon-limited electrical resistivity", "method": {"name": "Harmonic phonons and their coupling to the electrons by linear response in r²SCAN, without spin–orbit coupling, and then the Boltzmann equation, whose result our own script scales to the converged plasma energy", "program": "dft", "known_error": "In our tests it gave 0.35 to 1.6 times the measured resistivities of 37 compounds, and typically 0.85 times."}, "notes": ["The mesh of phonons stands for a supercell 12 Å wide. The electrons' smearing of 0.4 eV, with which the phonons were calculated, can hide a weak charge-density wave. For the sums over the Fermi surface, the phonons and their coupling were interpolated onto a much denser mesh.", "The resistivity that is given without an axis is the inverse of the conductivity's mean over directions, the mean free path is a mean too, and the plasma energy a root mean square.", "In our tests on 20 superconductors, λ in r²SCAN was typically 1.5 times the value inferred from experiment."], "caution": "Some of these results are doubtful; see the notes after them.", "values": {"resistivity_300K_microohm_cm": 6.1, "resistivity_by_axis_300K_microohm_cm": {"a": 6.4, "b": 5.2, "c": 6.8}, "resistivity_rise_300K_percent_per_K": 0.35, "resistivity_77K_microohm_cm": 1.1, "resistivity_of_8nm_wire_along_best_of_three_axes_300K_microohm_cm": 14, "current_weighted_mean_free_path_300K_nm": 17, "drude_lifetime_300K_fs": 13, "electronic_thermal_conductivity_by_wiedemann_franz_300K_W_per_m_K": 120, "plasma_energy_eV": 7.9, "plasma_energy_by_axis_eV": {"a": 7.5, "b": 8.6, "c": 7.5}, "root_mean_square_fermi_speed_1e6_m_per_s": 1.21, "states_of_both_spins_at_fermi_level_per_eV_per_atom": 0.28, "electron_phonon_coupling_lambda": 0.32, "transport_electron_phonon_coupling": 0.33, "phonon_energy_below_which_half_of_the_transport_coupling_lies_meV": 11, "phonon_energy_below_which_half_of_the_resistivity_at_77K_lies_meV": 9.3}, "structure": {"cell": {"a": 4.168, "b": 3.919, "c": 12.501}, "sites": [["Mg", "2a", 0, 0, 0], ["Ag", "2a", 0, 0, 0.3314], ["Ag", "2a", 0, 0, 0.6643], ["Ag", "2b", 0.5, 0, 0.1649], ["Ag", "2b", 0.5, 0, 0.4887], ["Al", "2b", 0.5, 0, 0.822]], "relaxed_in": "r²SCAN", "starting_structure": "a calculated one from the Alexandria database"}, "ground_state": {"method": "r²SCAN", "program": "dft", "energy_above_hull_meV_per_atom": 23, "magnetic_order": "none"}, "notes_on_the_results": {"notes": ["In μΩ cm, the resistivity is 1207 times the transport coupling, λ_tr, over the square of the plasma energy in eV, times 0.97 for how fully 300 K excites the phonons, and times 0.97 for the rest: the current favours the states that scatter least, and the bands change within kT of the Fermi level. The rise with temperature and the value at 77 K are by Ziman's formula, which at 77 K lay 10 to 80% above the full Boltzmann equation in our tests.", "The wire is a square one along b, the best of three directions at right angles, whose walls scatter every electron diffusely. Wires in other directions may differ: in our two tests on cubic metals, they gave up to 7% more in NiAl, and about twice as much in ReO₃.", "The mean free path isn't scaled to the converged plasma energy, and its convergence with the mesh for the Fermi surface wasn't checked. With an eighth of the points on the mesh for the Fermi surface, the resistivity comes out within 1%, and the wire's differs by 1%. The full mesh's density of states is within 3% of the converged one. The phonons' own mesh wasn't refined. The phonons were calculated directly at none of the wavevectors that would double the primitive cell, so an instability there could be missed.", "The remaining notes are on the crystal's structure and ground state.", "The crystal's relaxation moved far from the starting structure."]}, "run_times": {"this_property": ["r²SCAN single point, 2 runs (6 atoms): 6 s (120 k-points) and 20 s (864 k-points) on 4 vCPUs (Intel Xeon).", "r²SCAN relaxation (6 atoms, 400 k-points, 5 steps): 20 s on 4 vCPUs (Intel Xeon).", "r²SCAN DFPT electron–phonon coupling with its ground state, Boltzmann resistivity and Eliashberg equations (6 atoms, 405 k-points, 15-point q-mesh, 7,680-point fine k- and q-mesh): 21 min on 60 vCPUs (Intel Xeon).", "Together these used 21 vCPU-hours."]}}